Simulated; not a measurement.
{"formula": "Ti4V2O9", "space_group": "Cc", "property": "magnetic ground state among collinear orders", "method": {"name": "r²SCAN+U (U = 1.4 eV on Ti and 1 eV on V)", "program": "dft", "known_error": "On oxides and halides with a U in our tests, it told rightly whether a magnet has a net moment or is an antiferromagnet in 158 of 184, missed measured ordered moments by 0.3 μB on average, and gave an order to 10 of 11 that really have none."}, "notes": ["The moments are spins alone, and a site's is that within a sphere whose radius is about 0.4 of its atom's shortest bond.", "A label such as Ti3 counts that element's sites, in the structure's order.", "In our tests on oxides, the gap in r²SCAN with a U missed measured ones by 0.5 eV on average, and was about as often too wide as too narrow.", "With a U, an order of the d orbitals can distort a crystal far more than it really does."], "caution": "Some of these results are doubtful; see the notes after them.", "values": {"magnetic_order": "ferrimagnetic", "kind_of_order_is_decided_in_this_method": true, "net_moment_μB_per_formula_unit": 0.0, "site_moments_μB": {"Ti3": 0.54, "Ti2": 0.08, "Ti4": -0.6, "Ti1": -0.07, "V1": -2.01, "V2": 2.05}, "list_of_orders": [{"order": "spins opposed in all of the V1–V2 pairs at 2.81 Å, half of the Ti3–V1 pairs at 3.41 Å, none at 3.46 Å, half of the Ti3–V2 pairs at 3.79 Å and none at 3.88 Å", "energy_meV_per_magnetic_atom": -52}, {"order": "the ground state's order (spins opposed in all of the V1–V2 pairs at 2.81 Å, all of the Ti3–V1 pairs at 3.41 Å, all at 3.46 Å, none of the Ti3–V2 pairs at 3.79 Å and none at 3.88 Å)", "energy_meV_per_magnetic_atom": -51}, {"order": "spins opposed in all of the V1–V2 pairs at 2.81 Å, all of the Ti3–V1 pairs at 3.41 Å, all at 3.46 Å, all of the Ti3–V2 pairs at 3.79 Å and all at 3.88 Å", "energy_meV_per_magnetic_atom": -51}, {"order": "parallel spins on Ti3, V1 and V2 with Ti4 opposed", "energy_meV_per_magnetic_atom": 0}]}, "structure": {"cell": {"a": 8.86, "b": 5.098, "c": 14.025, "beta": 90.98}, "sites": [["Ti", "4a", 0, 0.0045, 0], ["Ti", "4a", 0.0039, 0.0069, 0.2951], ["Ti", "4a", 0.3261, 0.0074, 0.3359], ["Ti", "4a", 0.3342, 0.0132, 0.134], ["V", "4a", 0.1634, 0.4968, 0.4678], ["V", "4a", 0.1641, 0.491, 0.6609], ["O", "4a", 0.006, 0.3355, 0.0632], ["O", "4a", 0.1443, 0.1425, 0.8996], ["O", "4a", 0.1612, 0.1742, 0.5638], ["O", "4a", 0.1708, 0.1489, 0.232], ["O", "4a", 0.3285, 0.3503, 0.0659], ["O", "4a", 0.34, 0.2918, 0.7347], ["O", "4a", 0.3483, 0.3427, 0.3963], ["O", "4a", 0.4848, 0.1752, 0.236], ["O", "4a", 0.4918, 0.2101, 0.898]], "relaxed_in": "r²SCAN+U (U = 1.4 eV on Ti and 1 eV on V)", "starting_structure": "a calculated one from the Alexandria database"}, "ground_state": {"method": "r²SCAN+U", "program": "dft", "energy_above_hull_meV_per_atom": 10}, "notes_on_the_results": {"notes": ["By their coarse meshes of k-points, the list's energies can be several meV off.", "The crystal's relaxation began in space group P-3c1 with 30 atoms in the primitive cell, and didn't keep that symmetry.", "Spins are opposed in all of the V1–V2 pairs at 2.71 Å and in all of the Ti3–Ti4 pairs at 2.83 Å.", "No state is clearly lower than this one, of those found from 28 collinear starts. The list's distances and energies, per magnetic atom, are from rougher runs with fewer k-points, on the structure relaxed from parallel spins. With the two compared states relaxed and with the full k-points, this state lies 61 meV per magnetic atom below the state whose large Ti and V spins are parallel. The order that is lowest in the list has no final run to set against this one, so the pattern of the opposed spins is in doubt. The list leaves out further states, from −50 up. The atoms that count as magnetic here are half of the Ti and all of the V.", "The electrons with a U may settle in several states, and this is the lowest that a search found in this cell. The orbitals with a U have less symmetry than the starting structure, and the atoms were free to follow."]}}